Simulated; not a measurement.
{"formula": "C14H10Br2CuN4", "space_group": "P2_1/c", "property": "magnetic ground state among collinear orders", "method": {"name": "r²SCAN+rVV10", "program": "dft", "known_error": "On insulators without a U in our tests, it told rightly whether a magnet has a net moment or is an antiferromagnet in 124 of 135, missed measured ordered moments by 0.4 μB on average, and gave an order to 9 of 22 that really have none. Its competing phases and elements may have used any of our builds. Put on one zero, their energies agreed within 0.13 meV per atom in nine of ten, but about one magnetic run in fifty ended in another state."}, "notes": ["The moments are spins alone, and a site's is that within a sphere whose radius is about 0.4 of its atom's shortest bond.", "A label such as N1 counts that element's sites, in the structure's order.", "Without a U, the gap in r²SCAN+rVV10 of a compound with moments on an open d shell can be several times too narrow."], "caution": "Some of these results are doubtful; see the notes after them.", "structure": {"cell": {"a": 4.015, "b": 12.493, "c": 13.419, "beta": 94.21}, "sites": [["Cu", "2a", 0, 0, 0], ["C", "4e", 0.0638, 0.2275, 0.7801], ["C", "4e", 0.06, 0.6776, 0.183], ["C", "4e", 0.1433, 0.7227, 0.5381], ["C", "4e", 0.1797, 0.6793, 0.0884], ["C", "4e", 0.3386, 0.5874, 0.0429], ["C", "4e", 0.4005, 0.5869, 0.9414], ["C", "4e", 0.4416, 0.0016, 0.6009], ["N", "4e", 0.024, 0.6353, 0.579], ["N", "4e", 0.075, 0.1349, 0.8291], ["H", "4e", 0.0576, 0.6061, 0.2285], ["H", "4e", 0.1602, 0.2256, 0.7067], ["H", "4e", 0.2201, 0.7109, 0.4634], ["H", "4e", 0.3214, 0.6534, 0.8935], ["H", "4e", 0.406, 0.0037, 0.6803], ["Br", "4e", 0.4049, 0.0806, 0.1209]], "relaxed_in": "r²SCAN+rVV10", "starting_structure": "a measured one from the Crystallography Open Database"}, "values": {"magnetic_order": "antiferromagnetic", "kind_of_order_is_decided_in_this_method": true, "net_moment_μB_per_formula_unit": 0.0, "site_moments_μB": {"Cu": [0.55, -0.55], "N1": [0.05, -0.05], "Br": [0.09, -0.09]}, "list_of_orders": [{"order": "the ground state's order (spins opposed in all of the Cu–Cu pairs at 4.01 Å and all at 9.17 Å)", "energy_meV_per_magnetic_atom": -3.6}, {"order": "spins opposed in all of the Cu–Cu pairs at 4.01 Å and half at 9.17 Å", "energy_meV_per_magnetic_atom": -3.3}, {"order": "spins opposed in all of the Cu–Cu pairs at 4.01 Å and none at 9.17 Å", "energy_meV_per_magnetic_atom": -3.0}, {"order": "parallel spins", "energy_meV_per_magnetic_atom": 0}]}, "ground_state": {"method": "r²SCAN+rVV10", "program": "dft", "energy_above_hull_meV_per_atom": 308}, "notes_on_the_results": {"notes": ["By their coarse meshes of k-points, the list's energies can be several meV off.", "Spins are opposed in all of the Cu–Cu pairs at 4.01 Å. The spins form alternating (1 0 −2) layers, 3.6 Å apart.", "This is the lowest state found from seven collinear starts. The list's distances and energies, per Cu, are from rougher runs with fewer k-points, on the structure relaxed from parallel spins. With the full k-points, and relaxed only where that promised a gain, this state lies 3.6 meV per Cu below parallel spins. Relaxing this order promised next to no gain, so its structure is the one to which the parallel start relaxed. The list leaves out further states, from +0.2 up."]}}